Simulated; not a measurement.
{"formula": "AgMgInSe3", "space_group": "Cm", "property": "surface energy and band edges", "of": {"face": "(1 0 0)", "terminations": ["AgSe, with In at 2.12 Å beneath it as cut", "MgSe, with Se at 2.06 Å beneath it as cut"]}, "method": {"name": "r²SCAN+rVV10 on a slab", "program": "dft"}, "notes": ["The cut breaks 3.9 Ag–Se (2.65 Å) and 3.9 Mg–Se (2.53 Å) bonds per nm², for the two new faces together.", "The slab's two sides differ, so its energy and stress are their means, and any pair of numbers is in the order of the terminations.", "The slab is bare and stoichiometric. A learned potential (PET-OMat) chose its cut.", "The remaining notes are on the crystal's structure and ground state.", "r²SCAN+rVV10 puts Cu's and Ag's filled d levels too high, so such a compound's gap is typically 0.6 to 1.1 eV too narrow, and can close."], "caution": "Some of these results are doubtful; see the notes after them.", "values": {"mean_surface_energy_J_per_m2": null, "ionisation_energy_eV": null, "electron_affinity_eV": null}, "structure": {"cell": {"a": 14.105, "b": 4.231, "c": 6.042, "beta": 115.62}, "sites": [["Ag", "2a", 0, 0, 0], ["Mg", "2a", 0.3367, 0, 0.3397], ["In", "2a", 0.6652, 0, 0.652], ["Se", "2a", 0.1716, 0, 0.9194], ["Se", "2a", 0.4973, 0, 0.2547], ["Se", "2a", 0.8312, 0, 0.5721]], "relaxed_in": "r²SCAN+rVV10", "starting_structure": "a calculated one, made by putting other elements into a structure from the Materials Project or the Crystallography Open Database and relaxing it with the learned potential PET-OMat", "slab": {"atoms": 18, "thickness_A": 19.1, "surface_cell": {"a": 4.23, "b": 6.04, "gamma": 90.0}}}, "ground_state": {"method": "r²SCAN+rVV10", "program": "dft", "energy_above_hull_meV_per_atom": 26, "magnetic_order": "none"}, "notes_on_the_results": {"notes": ["As cut, the slab seems to have an electric field inside, from a polar cut or from charge that passes between its sides, and it wasn't relaxed. Another termination of this face needn't have one. Such a field tilts a slab's levels, and makes its energy depend on its thickness. So its figures are unreliable, and none is given as a value."], "on_the_method": {"known_error": "None applies, since it gives no value."}}, "run_times": {"this_property": ["The learned potential PET-OMat, first guess at the structure, which DFT may not use (6 atoms): 8 s on 4 vCPUs (Intel Xeon).", "The learned potential PET-OMat, screening and relaxations of candidate slabs, 5 runs (at most 128 atoms): from 30 s (1 face) to 3.2 min (15 faces) on 16 vCPUs, summing to 6.1 min.", "r²SCAN+rVV10 relaxation in a fixed cell, 2 runs (8 k-points, cell with vacuum, 6 steps): 45 s (30 atoms) and 99 s (48 atoms) on 16 vCPUs (AMD EPYC).", "r²SCAN+rVV10 single point, 28 runs: from 13 s (6 atoms, 240 k-points) to 6.6 min (72 atoms, 45 k-points, cell with vacuum) on 16 vCPUs (AMD EPYC), summing to 42 min.", "r²SCAN+rVV10 single point, 4 runs (6 atoms): from 21 s to 25 s (both of those: 196 k-points) on 4 vCPUs (AMD EPYC), summing to 93 s.", "r²SCAN+rVV10 single point with band energies (48 atoms, 15 k-points, bands at 17 k-points, cell with vacuum): 3.0 min on 16 vCPUs (AMD EPYC).", "r²SCAN+rVV10 single point with band energies (6 atoms, 135 k-points, bands at 1 k-point): 16 s on 4 vCPUs (AMD EPYC).", "HSE06 single point with band energies (6 atoms, 135 k-points, bands at 1 k-point): 39 s on 16 vCPUs (AMD EPYC).", "HSE06 single point (30 atoms, 6 k-points, cell with vacuum): 14 min on 16 vCPUs (AMD EPYC).", "Together these used 18 vCPU-hours.", "These runs were for 8 cuts of its faces together."]}}